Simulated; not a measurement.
{"formula": "Ti5Ta2Nb5", "space_group": "C2/m", "property": "plasma frequency and Fermi velocity", "method": {"name": "r²SCAN", "program": "The DFT code and BoltzTraP2 26.3.1", "known_error": "In our tests on 28 metals, its plasma frequencies missed the measured ones by 13% in the median and were mostly too high, most of all in the magnets Fe and FeSn, at 1.7 and 2.6 times the measured."}, "notes": ["BoltzTraP2 interpolated the bands from 7756 irreducible k-points. The sums over the Fermi surface are at 300 K, without spin–orbit coupling. The plasma frequency is Drude's, unscreened. All electrons are taken to have one mean free path λ, which isn't calculated. Correlations that make electrons heavier are left out.", "These are the figures of the magnetic order that is given, and can change much with that order.", "The remaining notes are on the crystal's structure and ground state.", "r²SCAN can give a metal moments that are too large, or that the real one lacks, and can choose the wrong order."], "caution": "Some of these results are doubtful; see the notes after them.", "structure": {"cell": {"a": 9.864, "b": 4.61, "c": 9.977, "beta": 110.65}, "sites": [["Ti", "2a", 0, 0, 0], ["Ti", "4i", 0.0841, 0, 0.7561], ["Ti", "4i", 0.1637, 0, 0.5046], ["Ta", "4i", 0.3344, 0, 0.0089], ["Nb", "2d", 0, 0.5, 0.5], ["Nb", "4i", 0.2497, 0, 0.2556], ["Nb", "4i", 0.411, 0, 0.7528]], "relaxed_in": "r²SCAN", "starting_structure": "a calculated one from the Alexandria database"}, "values": {"plasma_frequency_eV": 3.0, "rms_fermi_velocity_1e5_m_per_s": 2.13, "resistivity_times_mean_free_path_1e-16_ohm_m2": 13.2, "lowest_plasma_frequency_eV": 2.8, "highest_plasma_frequency_eV": 3.27, "resistivity_times_mean_free_path_along_best_axis_1e-16_ohm_m2": 12.2, "resistivity_times_mean_free_path_along_worst_axis_1e-16_ohm_m2": 14.0}, "ground_state": {"method": "r²SCAN", "program": "dft", "energy_above_hull_meV_per_atom": 44, "magnetic_order": "antiferromagnetic", "kind_of_order_is_decided_in_this_method": false}, "notes_on_the_results": {"notes": ["The plasma frequency is 3.27 eV at 7° from [10−1], 2.89 at 6° from [101] and 2.80 along b, with a root mean square of 3.00. On their own k-mesh, these sums have 1.34 states per eV and atom at the Fermi level.", "The resistivity times λ is 12.2 × 10⁻¹⁶ Ω m² at 20° from a, 13.7 at 20° from the normal to the ab plane and 14.0 along b, with a harmonic mean of 13.2.", "These figures aren't quite converged: between the two densest k-meshes that were used, the lowest, the middle and the highest plasma frequency differ by 0.15, 0.12 and 0.13 eV, and their root mean square by 5%.", "The remaining notes are on the crystal's structure and ground state.", "The magnetic order is undecided, since the lowest states are too close to rank with confidence."]}, "run_times": {"this_property": ["r²SCAN single point with band energies, 46 runs (24 atoms, 256 k-points, spin-polarised): from 89 s to 4.9 min (both of those: bands at 323 k-points) on 16 vCPUs, summing to 2.2 h.", "BoltzTraP2, band interpolation and Boltzmann transport, 5 runs (24 atoms): from 6 s (44 bands, 50 irreducible k-points) to 56 s (46 bands, 2,646 irreducible k-points) on 4 vCPUs (AMD EPYC), summing to 87 s.", "BoltzTraP2, band interpolation and Boltzmann transport (24 atoms, 46 bands, 7,756 irreducible k-points): 3.1 min on 32 vCPUs (AMD EPYC).", "Together these used 37 vCPU-hours."]}}